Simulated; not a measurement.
{"material": "amorphous SiO₂/largely crystalline HfO₂ with an oxide layer of 75% Ga and 25% Al", "family": "dipole layers between amorphous silica and largely crystalline hafnia", "design": {"dopant": "Al", "codopant": "Ga", "share": 75}, "added_cations_1e14_per_cm2": {"Al": 1.81, "Ga": 5.44}, "method": "Learned potentials made this structure. NEP89 quenched the two films, and PET-MAD relaxed them, and then, with every mass set to 25 u, melted the middle of the stack at 5000 K, held it at 3200 K for 4.5 ps, cooled it to 1400 K in 9 ps and then to 100 K, and relaxed it. r²SCAN at 500 eV (PAW, Γ point, dipole correction) then relaxed it for up to 12 steps, towards 0.12 eV/Å. Atoms tagged 0 stayed where the potentials put them, and those tagged 2 moved as one body. The undoped stacks' and crystalline oxides' values were calculated beforehand in the DFT code, with the same PAW files. A threshold shift is the vacuum step of a blank, which is the same stack with a layer of HfO₂, less this stack's.", "check_against_measurements": "This method missed its check: for six elements, differences between mean shifts were 0.32 V off, where 0.25 was allowed and predicting no change gives 0.44. That supports a large change's direction, and not its size. The other quantities are unchecked. Measured with Al alone, in other stacks: +40 mV for each 10¹⁴/cm² (Suarez-Segovia et al., IEEE Electron Device Letters), and +0.12 V for 0.56 nm of its oxide (Zheng et al., IEEE Transactions on Electron Devices, 2022). No measured shift was compared for Ga.", "limits": "There is no silicon channel, gate metal or fixed charge, and the layer was put at the interface by hand. The potentials have no explicit long-range electrostatics. PET-MAD's energies favour large dipoles more than r²SCAN's do, so it probably exaggerates differences between layers. The slab's free faces can set its gap. The melt's height is fixed by an assumed volume for each oxide, which the added thickness mostly repeats.", "note": "This is one small glass. Its step scatters from glass to glass by 0.6 to 1.2 V, depending on the layer, so only the mean of many is a prediction. A state's shares are as the DFT code divides it among the atoms, and another division would give other shares.", "zero_of_the_shifts": "The blank only adds HfO₂ to HfO₂, which should shift nothing, yet its vacuum step lies 0.26 ± 0.05 V from that of the stack with no layer, for an unknown cause. So the zero of these shifts is unsure by about that much, and those from the blank were mostly more negative than the measured ones.", "threshold_shift_of_all_cells_V": {"mean": 0.098, "standard_error": 0.073, "cells": 128, "mean_from_the_stack_with_no_layer": 0.363}, "r2SCAN": {"vacuum_step_hafnia_less_silica_eV": -1.819, "slab_gap_eV": 4.322, "highest_filled_state_shares": {"Si": 0.01, "O": 0.94, "Hf": 0.03, "Ga": 0.02, "Al": 0.0}, "lowest_empty_state_shares": {"Si": 0.0, "O": 0.41, "Hf": 0.58, "Ga": 0.01, "Al": 0.0}, "threshold_shift_V": 0.125, "largest_force_left_eV_per_angstrom": 0.117, "dopants": {"Al": {"effective_coordination_number": 3.85, "oxygen_bond_angstrom": 1.769, "share_of_its_oxygens_on_Si": 0.5, "share_of_its_oxygens_on_Hf": 0.25}, "Ga": {"effective_coordination_number": 4.32, "oxygen_bond_angstrom": 1.883, "share_of_its_oxygens_on_Si": 0.38, "share_of_its_oxygens_on_Hf": 0.48}}, "Si_O_Si_bridges": 42, "oxygens_on_one_Si": 12, "O_O_bonds": 0}, "structure_from_the_learned_potentials": {"cell_angstrom": [10.5, 10.5, 29.0], "elements": "Si O O O O O Si O O O O O Si Si O Si O O O Si O O O Si O Si Si Si O O Si Si O Si Si Si O O O Si Si O Si O O Si O O O O O Si O Si O O O O Si O Si O Si O O O O O O O O O O O O O O O Hf Hf O O O O O Hf Hf Hf Hf O O O O O O O Hf O Hf Hf O Hf O Hf Hf O O O O O Hf O O O O O O Hf O O O Hf O O Hf Hf O Hf O O Hf O Hf Hf O Hf O O O O O O Hf Hf O Ga Ga O Al Ga O O Ga O Al O O O O O O Ga Ga O", "tags": "11011111001111111000010010000111011000100000100000101010101000101110011111122212122121211121221121222221222111211212211212111112221221221112221111111111111111111111", "positions_angstrom": [[10.4, 2.368, 11.871], [0.637, 5.973, 13.222], [5.498, 1.942, 7.996], [5.15, 8.363, 12.169], [7.303, 4.058, 14.432], [3.669, 7.612, 10.217], [2.452, 6.732, 9.646], [6.204, 2.202, 19.502], [8.62, 5.064, 6.896], [3.021, 6.167, 8.202], [3.496, 2.624, 12.068], [7.909, 5.215, 12.09], [5.195, 7.765, 10.673], [6.732, 4.952, 13.176], [2.915, 4.823, 13.095], [8.393, 8.762, 12.713], [6.047, 6.383, 10.719], [2.45, 4.68, 5.993], [6.457, 4.384, 8.225], [3.416, 8.642, 6.457], [3.221, 0.674, 7.636], [8.278, 5.879, 9.454], [1.993, 8.897, 7.253], [6.089, 3.212, 7.174], [9.32, 0.583, 17.879], [8.752, 9.887, 7.518], [2.376, 6.126, 6.687], [6.188, 8.374, 8.008], [5.011, 3.895, 6.17], [3.854, 1.245, 10.031], [1.557, 5.071, 12.218], [4.199, 1.211, 11.641], [9.232, 0.253, 6.219], [7.679, 6.308, 10.895], [0.129, 5.48, 14.686], [0.744, 7.982, 7.78], [3.233, 3.182, 7.989], [9.786, 8.64, 7.691], [1.114, 7.599, 9.314], [7.53, 5.58, 8.012], [8.826, 3.444, 6.797], [0.48, 1.343, 7.836], [0.002, 1.269, 6.276], [3.533, 9.895, 5.427], [2.003, 5.707, 10.802], [3.462, 3.5, 6.389], [7.404, 2.807, 6.326], [4.726, 8.61, 7.39], [8.807, 0.345, 8.837], [3.287, 2.171, 5.482], [8.317, 10.228, 12.112], [3.953, 1.818, 8.538], [7.198, 1.5, 14.195], [2.821, 0.724, 6.03], [0.635, 3.798, 11.832], [9.991, 2.781, 5.87], [5.799, 1.183, 11.79], [9.069, 2.975, 8.339], [5.65, 7.89, 13.624], [6.768, 6.92, 7.59], [9.789, 1.638, 8.896], [0.836, 6.633, 6.849], [4.087, 3.709, 13.084], [7.237, 9.408, 7.344], [3.418, 0.2, 12.669], [10.362, 1.802, 10.373], [10.222, 3.857, 14.554], [3.229, 7.18, 5.776], [1.272, 0.677, 5.516], [8.238, 7.714, 11.458], [7.103, 8.608, 13.829], [6.021, 8.662, 9.595], [1.797, 7.258, 17.908], [1.062, 5.27, 19.264], [6.154, 5.22, 18.882], [10.154, 5.483, 23.524], [2.097, 5.488, 23.563], [7.665, 3.74, 21.755], [2.378, 1.865, 18.038], [0.949, 0.233, 23.144], [9.12, 9.103, 19.852], [10.192, 3.732, 21.567], [2.098, 8.982, 23.563], [0.852, 3.356, 17.512], [4.899, 5.494, 23.505], [10.488, 0.193, 19.493], [3.53, 8.987, 22.029], [10.239, 3.695, 19.369], [2.329, 5.303, 17.431], [4.003, 9.018, 19.92], [4.9, 1.994, 23.507], [9.409, 7.198, 17.99], [10.191, 7.234, 21.567], [4.94, 7.239, 21.547], [9.005, 1.989, 19.944], [3.711, 1.944, 19.89], [8.782, 5.49, 22.051], [4.696, 8.179, 14.862], [8.782, 1.99, 22.051], [0.95, 7.235, 23.146], [7.667, 7.242, 21.756], [6.19, 0.242, 23.139], [4.899, 8.992, 23.503], [2.66, 9.03, 18.273], [0.951, 3.734, 23.146], [2.411, 0.234, 21.745], [4.939, 3.738, 21.55], [0.987, 9.905, 15.108], [4.051, 5.723, 16.65], [1.068, 1.968, 19.583], [6.192, 3.741, 23.138], [4.493, 8.025, 17.776], [3.799, 0.319, 17.913], [7.339, 5.492, 23.568], [1.228, 8.959, 19.748], [2.414, 3.738, 21.748], [10.154, 8.991, 23.523], [2.019, 0.66, 14.083], [3.824, 5.54, 19.893], [2.101, 1.984, 23.563], [1.267, 0.021, 17.756], [6.192, 7.242, 23.136], [8.663, 3.821, 17.987], [7.02, 6.83, 16.392], [5.146, 7.092, 19.431], [7.938, 5.82, 18.045], [8.681, 9.178, 16.453], [3.531, 1.987, 22.031], [7.342, 1.994, 23.573], [7.664, 0.244, 21.757], [4.842, 3.761, 19.416], [7.339, 8.993, 23.569], [3.53, 5.489, 22.031], [5.112, 0.396, 19.442], [2.411, 7.237, 21.744], [8.782, 8.993, 22.05], [7.01, 7.574, 18.979], [2.039, 1.949, 15.688], [6.469, 2.429, 16.805], [4.938, 0.24, 21.55], [10.159, 1.984, 23.52], [10.19, 0.231, 21.564], [0.195, 7.119, 19.457], [7.737, 1.881, 18.191], [8.822, 2.397, 12.415], [5.146, 7.091, 16.264], [10.096, 10.424, 16.206], [6.054, 6.308, 13.724], [0.56, 2.913, 15.835], [8.065, 8.972, 18.277], [6.821, 10.405, 18.511], [4.399, 3.053, 14.532], [8.478, 7.758, 15.278], [5.518, 4.166, 12.469], [7.379, 1.116, 12.466], [3.466, 3.576, 17.96], [9.496, 8.377, 13.791], [0.693, 1.437, 12.919], [9.06, 5.494, 19.913], [1.36, 5.238, 15.718], [9.724, 1.71, 15.586], [8.71, 2.688, 14.314], [6.044, 2.655, 15.106], [9.379, 6.168, 15.381]]}, "structure_after_r2SCAN": {"cell_angstrom": [10.5, 10.5, 29.0], "elements": "Si O O O O O Si O O O O O Si Si O Si O O O Si O O O Si O Si Si Si O O Si Si O Si Si Si O O O Si Si O Si O O Si O O O O O Si O Si O O O O Si O Si O Si O O O O O O O O O O O O O O O Hf Hf O O O O O Hf Hf Hf Hf O O O O O O O Hf O Hf Hf O Hf O Hf Hf O O O O O Hf O O O O O O Hf O O O Hf O O Hf Hf O Hf O O Hf O Hf Hf O Hf O O O O O O Hf Hf O Ga Ga O Al Ga O O Ga O Al O O O O O O Ga Ga O", "tags": "11011111001111111000010010000111011000100000100000101010101000101110011111122212122121211121221121222221222111211212211212111112221221221112221111111111111111111111", "positions_angstrom": [[10.452, 2.441, 11.828], [0.675, 6.126, 13.091], [5.498, 1.942, 7.996], [5.187, 8.52, 12.096], [7.375, 4.271, 14.388], [3.68, 7.67, 10.188], [2.479, 6.759, 9.632], [6.677, 2.61, 19.38], [8.62, 5.064, 6.896], [3.021, 6.167, 8.202], [3.544, 2.62, 12.219], [7.922, 5.374, 12.081], [5.2, 7.848, 10.638], [6.728, 5.136, 13.15], [2.9, 4.84, 13.14], [8.516, 8.919, 12.542], [6.078, 6.484, 10.708], [2.45, 4.68, 5.993], [6.457, 4.384, 8.225], [3.416, 8.642, 6.457], [3.221, 0.674, 7.636], [8.293, 5.899, 9.436], [1.993, 8.897, 7.253], [6.089, 3.212, 7.174], [9.732, 0.747, 17.76], [8.752, 9.887, 7.518], [2.376, 6.126, 6.687], [6.188, 8.374, 8.008], [5.011, 3.895, 6.17], [3.874, 1.334, 10.062], [1.603, 5.133, 12.191], [4.28, 1.265, 11.651], [9.232, 0.253, 6.219], [7.715, 6.42, 10.849], [0.252, 5.751, 14.62], [0.744, 7.982, 7.78], [3.233, 3.182, 7.989], [9.786, 8.64, 7.691], [1.12, 7.596, 9.316], [7.53, 5.58, 8.012], [8.826, 3.444, 6.797], [0.48, 1.343, 7.836], [0.002, 1.269, 6.276], [3.533, 9.895, 5.427], [2.123, 5.693, 10.775], [3.462, 3.5, 6.389], [7.404, 2.807, 6.326], [4.726, 8.61, 7.39], [8.807, 0.345, 8.837], [3.287, 2.171, 5.482], [8.386, 10.399, 11.984], [3.953, 1.818, 8.538], [7.326, 1.689, 14.171], [2.821, 0.724, 6.03], [0.685, 3.864, 11.799], [9.991, 2.781, 5.87], [5.876, 1.311, 11.788], [9.069, 2.975, 8.339], [5.741, 8.103, 13.537], [6.768, 6.92, 7.59], [9.789, 1.638, 8.896], [0.836, 6.633, 6.849], [4.126, 3.786, 13.158], [7.237, 9.408, 7.344], [3.52, 0.187, 12.61], [10.39, 1.829, 10.356], [10.379, 4.113, 14.563], [3.229, 7.18, 5.776], [1.272, 0.677, 5.516], [8.33, 7.839, 11.32], [7.246, 8.727, 13.662], [6.033, 8.734, 9.573], [2.214, 7.645, 17.79], [1.499, 5.637, 19.093], [6.58, 5.608, 18.65], [10.666, 5.882, 23.391], [2.609, 5.888, 23.43], [8.177, 4.14, 21.622], [2.825, 2.245, 17.933], [1.461, 0.633, 23.01], [9.604, 9.444, 19.738], [10.703, 4.132, 21.433], [2.61, 9.382, 23.43], [1.226, 3.678, 17.335], [5.411, 5.894, 23.372], [10.982, 0.554, 19.363], [4.041, 9.387, 21.895], [10.675, 4.088, 19.228], [2.63, 5.678, 17.211], [4.508, 9.418, 19.788], [5.412, 2.393, 23.373], [9.849, 7.606, 17.801], [10.703, 7.634, 21.434], [5.452, 7.639, 21.413], [9.481, 2.345, 19.777], [4.172, 2.348, 19.748], [9.294, 5.89, 21.918], [4.893, 8.536, 14.8], [9.294, 2.39, 21.917], [1.461, 7.635, 23.012], [8.179, 7.642, 21.622], [6.702, 0.642, 23.005], [5.411, 9.391, 23.369], [3.118, 9.395, 18.19], [1.463, 4.134, 23.012], [2.923, 0.634, 21.612], [5.451, 4.137, 21.417], [1.11, 10.108, 15.089], [4.292, 6.024, 16.317], [1.519, 2.379, 19.461], [6.704, 4.141, 23.005], [4.883, 8.294, 17.677], [4.289, 0.706, 17.764], [7.851, 5.892, 23.435], [1.698, 9.317, 19.666], [2.926, 4.137, 21.615], [10.666, 9.39, 23.389], [2.141, 0.798, 13.975], [4.325, 5.93, 19.788], [2.613, 2.383, 23.43], [1.802, 0.42, 17.75], [6.704, 7.642, 23.002], [9.084, 4.177, 17.844], [7.26, 7.122, 16.258], [5.641, 7.466, 19.32], [8.378, 6.198, 17.819], [8.751, 9.482, 16.25], [4.043, 2.386, 21.898], [7.854, 2.393, 23.44], [8.175, 0.643, 21.623], [5.284, 4.165, 19.246], [7.851, 9.393, 23.436], [4.042, 5.889, 21.897], [5.563, 0.808, 19.312], [2.923, 7.637, 21.61], [9.293, 9.392, 21.916], [7.496, 7.925, 18.841], [2.184, 2.165, 15.463], [6.809, 2.731, 16.764], [5.45, 0.64, 21.416], [10.671, 2.384, 23.386], [10.702, 0.63, 21.431], [0.623, 7.505, 19.295], [8.184, 2.23, 18.07], [8.892, 2.561, 12.385], [5.415, 7.386, 16.14], [10.137, 10.665, 15.975], [6.049, 6.5, 13.683], [0.722, 3.084, 15.761], [8.505, 9.358, 18.178], [7.276, 10.777, 18.46], [4.53, 3.189, 14.607], [8.604, 8.021, 15.113], [5.509, 4.312, 12.488], [7.464, 1.269, 12.454], [3.844, 3.994, 17.839], [9.644, 8.587, 13.618], [0.728, 1.495, 12.868], [9.525, 5.894, 19.751], [1.506, 5.756, 15.611], [9.782, 1.992, 15.563], [8.807, 2.972, 14.256], [6.197, 2.827, 15.116], [9.466, 6.401, 15.308]]}, "run_times": ["melt and quench of 2 cells with the learned potential PET-MAD, 64 runs (164 atoms): 2,758 to 4,999 s each on 4 vCPUs (AMD EPYC, Intel Xeon).", "r²SCAN relaxation, 128 runs (164 atoms): 114 to 558 s each on 16 vCPUs (AMD EPYC, Intel Xeon).", "HSE06 single point, 4 runs (164 atoms): 427 to 525 s each on 16 vCPUs (AMD EPYC)."]}